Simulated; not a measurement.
{"formula": "Ca3MoN3", "space_group": "Cmcm", "property": "dielectric response", "method": {"name": "r²SCAN+U (U = 2.7 eV on Mo) finite displacements for the vibrations and the Born charges, by forces and Berry phases, and PBEsol+U (U = 4.38 eV on Mo) perturbation theory for the electronic permittivity, at 0 K, in its magnetic order", "program": "dft", "known_error": "In our tests on magnetic insulators, nearly all with a U, PBEsol's electronic permittivity on its own structures was typically 17% above the measured one (17 crystals, whose mean errors ran from 5 to 40%), and in CrN, where it stood in as it does here, both permittivities were about 35% above those of one measured film, but no tested crystal had a moment on a 4d or 5d metal."}, "notes": ["HSE06, or a U, can also open a gap in a crystal that is really a metal, and an insulator's response then doesn't apply to it.", "The indices and the reflectance, at normal incidence, hold well below the gap and above the vibrations, and the polarisability is by Clausius and Mossotti's relation. A single permittivity is a mean over directions, and the single index and the reflectance follow from the mean electronic permittivity. The principal indices are listed lowest first, and the birefringence is their spread.", "Tensors have x along a and y in the plane of a and b, and a Born tensor is that of the atom at its site's listed position, with a row for each direction of the field. An element's sites are numbered in the structure's order.", "The listed frequencies are harmonic, at Γ and transverse, with each degenerate set given once. Stability away from Γ wasn't calculated.", "The remaining notes are on the crystal's structure and ground state.", "r²SCAN can give a metal moments that are too large, or that the real one lacks, and can choose the wrong order."], "caution": "Some of these results are doubtful; see the notes after them.", "values": {"static_permittivity": 20.5, "electronic_permittivity": 8.62, "ionic_permittivity": 11.9, "refractive_index": 2.94, "principal_refractive_indices": [2.837, 2.976, 2.994], "birefringence": 0.157, "reflectance_below_the_gap": 0.242, "electronic_polarisability_Å3_per_formula_unit": 19.6, "static_permittivity_tensor": [[27.4, 0, 0], [0, 17.2, 0], [0, 0, 17.0]], "electronic_permittivity_tensor": [[8.85, 0, 0], [0, 8.05, 0], [0, 0, 8.96]], "born_charges_e": [{"site": "Ca1", "mean": 2.86, "tensor": [[3.21, 0, 0], [0, 2.69, 0], [0, 0, 2.68]]}, {"site": "Ca2", "mean": 2.35, "tensor": [[2.14, -0.76, 0], [-0.22, 2.25, 0], [0, 0, 2.65]]}, {"site": "Mo", "mean": 1.07, "tensor": [[5.26, 0, 0], [0, 1.65, 0], [0, 0, -3.7]]}, {"site": "N1", "mean": -3.11, "tensor": [[-3.46, 0, 0], [0, -4.37, 0], [0, 0, -1.48]]}, {"site": "N2", "mean": -2.76, "tensor": [[-4.64, 0.66, 0], [0.97, -2.23, 0], [0, 0, -1.4]]}], "infrared_active_frequencies_cm-1": [146, 185, 196, 202, 208, 210, 262, 278, 282, 298, 309, 314, 372, 605, 644, 768], "permittivity_that_each_adds": [0.47, 0.65, 0.77, 1.07, 0.94, 2.93, 0.0, 0.37, 0.62, 0.07, 0.11, 0.46, 2.12, 0.7, 0.59, 0.02], "other_optical_frequencies_cm-1": [78, 137, 145, 158, 179, 193, 199, 202, 203, 214, 234, 266, 292, 292, 296, 309, 315, 350, 365, 428, 566, 631, 772], "highest_polar_longitudinal_frequency_cm-1": 774}, "structure": {"cell": {"a": 8.665, "b": 10.364, "c": 5.085}, "sites": [["Ca", "4c", 0, 0.1077, 0.25], ["Ca", "8g", 0.2182, 0.3852, 0.25], ["Mo", "4c", 0, 0.6893, 0.25], ["N", "4c", 0, 0.8749, 0.25], ["N", "8g", 0.2034, 0.6238, 0.25]], "relaxed_in": "r²SCAN", "starting_structure": "a calculated one from the Open Quantum Materials Database"}, "ground_state": {"method": "r²SCAN", "program": "dft", "energy_above_hull_meV_per_atom": 0, "magnetic_order": "antiferromagnetic"}, "notes_on_the_results": {"notes": ["In r²SCAN the gap is under 0.3 eV, so the crystal was relaxed again in r²SCAN+U, with a U of 2.7 eV on Mo. These results are for that crystal, and the structure that is given is the one from which it began. The new cell is 0.4% larger, and its gap on the k-mesh is 0.74 eV.", "Perturbation theory here doesn't take r²SCAN with spin, so the electronic permittivity is PBEsol+U's, on the same structure. HSE06 gave no electronic permittivity. The response to a field didn't converge with the k-points of our usual mesh, and no finer one was run. So PBEsol stood in for HSE06, with a U of 4.38 eV on Mo. In our tests PBEsol+U's value was 8 to 34% above HSE06's in seven magnets, and 81% in one with a narrow gap, so it doesn't compare well with another crystal's in HSE06.", "Of the 11.9 that the ions add to the mean permittivity, 2.93 comes from the vibration at 210 cm⁻¹ (kinetic energy 72% Ca and 24% N), 2.12 from that at 372 cm⁻¹ (84% N) and 1.07 from that at 202 cm⁻¹ (78% Ca and 17% Mo). The lowest vibration that adds 0.1 or more is at 146 cm⁻¹ (82% Ca and 15% Mo), and adds 0.47. The polar vibrations' mean frequency, weighted by what each adds and taken over inverse squares, is 236 cm⁻¹.", "The lowest optical vibration's kinetic energy is 70% Ca, 16% Mo and 14% N, and the highest one's 100% N.", "The crystal has no gap in r²SCAN, and a separate run found one of 0.58 eV in HSE06.", "With so narrow a gap the electronic permittivity can be far off.", "The structure's symmetry forbids piezoelectricity.", "For comparison, the crystal was relaxed again and calculated wholly in PBEsol, with a U of 4.38 eV on Mo. Against the new cell's, its volume there is 2.3% smaller. Its gap on the k-mesh is then 0.59 eV. That gives a mean electronic permittivity of 8.78 and a static one of 21.0, with the lowest vibration at 77 cm⁻¹. That relaxation, and any run in PBEsol with phonons or Berry phases, count in this record's times, but not in its values.", "A separate calculation in HSE06, on the structure that is given, and free to go on to a finer k-mesh, gave a mean electronic permittivity of 9.82.", "The remaining notes are on the crystal's structure and ground state.", "Learned potentials relaxed some other structures of this formula and put them higher, and DFT didn't calculate them, so one may still be lower.", "The ground state's bands, in r²SCAN, touch or overlap only slightly, and that functional can close a real gap."]}, "run_times": {"this_property": ["r²SCAN+U single point, 2 runs (28 atoms, 24 k-points, spin-polarised): 18 to 22 s each on 4 vCPUs (Intel Xeon).", "r²SCAN+U single point, 2 runs (28 atoms, spin-polarised): 29 s (96 k-points) and 32 s (90 k-points) on 16 vCPUs (Intel Xeon).", "r²SCAN+U search for the lowest filling of the orbitals (28 atoms, 8 k-points, spin-polarised, light settings): 28 s on 4 vCPUs (Intel Xeon).", "r²SCAN+U relaxation (28 atoms, 54 k-points, spin-polarised, 5 steps): 36 s on 16 vCPUs (Intel Xeon).", "r²SCAN+U single point with band energies, 3 runs (28 atoms, 90 k-points, spin-polarised): from 43 s (bands at 6 k-points) to 1.7 min (bands at 91 k-points) on 16 vCPUs (Intel Xeon), summing to 3.4 min.", "r²SCAN+U finite-difference Γ-point phonons with their ground state (28 atoms, 90 k-points, spin-polarised): 30 min on 16 vCPUs (Intel Xeon).", "r²SCAN+U single point with Berry-phase polarisation, 18 runs (28 atoms, 160 k-points, spin-polarised): 61 s to 9.3 min each on 16 vCPUs (Intel Xeon), summing to 50 min.", "HSE06 single point (28 atoms, 24 k-points, spin-polarised): 9.8 min on 16 vCPUs (Intel Xeon).", "HSE06 DFPT permittivity and Born charges with their ground state (28 atoms, 24 k-points, spin-polarised): 78 min on 32 vCPUs (Intel Xeon).", "PBEsol+U single point, 2 runs (28 atoms, 24 k-points, spin-polarised): 23 to 30 s each on 4 vCPUs (Intel Xeon).", "PBEsol+U single point, 3 runs (28 atoms, spin-polarised): from 16 s to 22 s (both of those: 90 k-points) on 16 vCPUs (Intel Xeon), summing to 54 s.", "PBEsol+U search for the lowest filling of the orbitals (28 atoms, 8 k-points, spin-polarised, light settings): 37 s on 4 vCPUs (Intel Xeon).", "PBEsol+U single point with band energies, 6 runs (28 atoms, 90 k-points, spin-polarised): from 16 s (bands at 12 k-points) to 62 s (bands at 91 k-points) on 16 vCPUs (Intel Xeon), summing to 3.2 min.", "PBEsol+U DFPT permittivity and Born charges with their ground state (28 atoms, 90 k-points, further k-points of its own for the field's response, spin-polarised): 1.7 min on 16 vCPUs (Intel Xeon).", "PBEsol+U relaxation (28 atoms, 54 k-points, spin-polarised, 7 steps): 27 s on 16 vCPUs (Intel Xeon).", "PBEsol+U DFPT Γ-point phonons, permittivity and Born charges with their ground state (28 atoms, 90 k-points, further k-points of its own for the field's response, spin-polarised): 13 min on 16 vCPUs (Intel Xeon).", "Together these used 72 vCPU-hours."]}}